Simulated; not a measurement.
{"formula": "MgTi14O25", "space_group": "C2/c", "property": "band gap", "method": {"name": "HSE06, without phonons or spin–orbit coupling", "program": "dft", "known_error": "In our tests on seven magnetic oxides of Ti or V, HSE06's gap was 0.9 to 2.2 eV wider than the measured one."}, "notes": ["Whether the gap is direct is left open, since the calculated cell is nearly 5 copies of a smaller one, whose bands it folds together.", "HSE06 can hold up moments and open a false gap in a compound that is really a metal, as many with one d electron or a mixed valence are.", "The remaining notes are on the crystal's structure and ground state.", "r²SCAN+U can choose the wrong magnetic order, or give one to a crystal that really has none.", "A U can give moments to a compound with one d electron that really has none, as it does the metal SrVO₃, and VO₂, whose ions really pair."], "caution": "The crystal's structure or ground state is in some doubt; see the notes after the results.", "values": {"band_gap_eV": 1.16, "gap_type": null, "least_direct_gap_eV": null, "sizes_of_the_largest_moments_within_atomic_spheres_μB": {"Ti": 0.65}}, "structure": {"cell": {"a": 19.001, "b": 9.856, "c": 12.589, "beta": 127.11}, "sites": [["Mg", "4e", 0, 0.1901, 0.25], ["Ti", "8f", 0.0238, 0.3626, 0.0614], ["Ti", "8f", 0.0765, 0.1348, 0.9388], ["Ti", "8f", 0.0972, 0.3061, 0.7444], ["Ti", "8f", 0.1252, 0.1358, 0.5624], ["Ti", "8f", 0.1712, 0.3649, 0.4317], ["Ti", "8f", 0.2, 0.1946, 0.2544], ["Ti", "8f", 0.2252, 0.3638, 0.0644], ["O", "4e", 0, 0.7804, 0.25], ["O", "8f", 0.0283, 0.1767, 0.5708], ["O", "8f", 0.0469, 0.4485, 0.6219], ["O", "8f", 0.0578, 0.0443, 0.39], ["O", "8f", 0.0767, 0.3068, 0.4403], ["O", "8f", 0.1028, 0.2706, 0.2586], ["O", "8f", 0.1255, 0.3032, 0.0701], ["O", "8f", 0.1485, 0.0449, 0.1173], ["O", "8f", 0.1507, 0.4586, 0.8828], ["O", "8f", 0.1702, 0.192, 0.9323], ["O", "8f", 0.1989, 0.2256, 0.7458], ["O", "8f", 0.2277, 0.1858, 0.5682], ["O", "8f", 0.2457, 0.4495, 0.6136]], "relaxed_in": "r²SCAN+U (U = 1.4 eV on Ti)", "starting_structure": "a calculated one from the Materials Project"}, "ground_state": {"method": "r²SCAN+U", "program": "dft", "energy_above_hull_meV_per_atom": 3, "band_gap_eV": 0.53, "magnetic_order": "antiferromagnetic", "kind_of_order_is_decided_in_this_method": false}, "notes_on_the_results": {"notes": ["The remaining notes are on the crystal's structure and ground state.", "The magnetic order is undecided, since the lowest states are too close to rank with confidence."]}, "run_times": {"this_property": ["HSE06 single point with band energies (80 atoms, 9 k-points, bands at 3 k-points, spin-polarised): 4.8 min on 32 vCPUs (AMD EPYC)."]}}